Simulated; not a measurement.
{"formula": "YInO3", "space_group": "P6_3cm", "property": "point defect", "of": {"defect": "In vacancy"}, "method": {"name": "r²SCAN supercell at one k-point, searched from several starting structures in PBEsol, corrected for its size, and set against HSE06's band edges, with the energies of the states that are stable or nearly so from a larger supercell of 210 atoms", "program": "VASP 6.6.1, with our DFT code for the band edges and the permittivity, and pydefect 0.10.1 for the correction", "known_error": "This sort of defect wasn't checked systematically, but donors' levels deeper than 0.1 eV were 0.4 eV from measured ones on average, and anion vacancies' 0.6 eV, and localised holes were up to 0.8 eV too deep; formation energies were 0.5 eV off for Schottky and Frenkel pairs, nearly all in halides, and a like calculation of neutral oxygen vacancies was 0.8 eV off; those tests had no larger supercell."}, "notes": ["Charges from +3 to −3 were calculated, in a supercell of 90 atoms whose images lie 10.9 Å apart. There, at one mean-value k-point, away from Γ, VASP relaxed 62 defect structures with PBEsol, and then, with r²SCAN, the best at each charge that the defect held. A relaxation stops, often at its first step in the second functional, once it is predicted to gain under 4 meV more in the first or 8 meV in the second, and that gain is counted. One that runs out of steps may have up to 50 meV left. The size correction (after Kumagai and Oba) uses a static permittivity of 12.5 to 12.7 by axis.", "O₂ is taken as no richer than at 1000 K and 1 bar, and all else is at 0 K.", "The remaining notes are on the crystal's structure and ground state.", "The gap in r²SCAN is typically 20 to 30% too narrow, by our tests."], "caution": "Some of these results are doubtful; see the notes after them.", "values": {"host_band_gap_eV": 3.57, "stable_charges": null, "transition_levels": [{"charges": "-1/-2", "above_valence_band_eV": null, "below_conduction_band_eV": null}, {"charges": "-2/-3", "above_valence_band_eV": 2.27, "below_conduction_band_eV": 1.3, "kind": "hole localised at the defect"}], "formation_energy_with_fermi_level_at_valence_band_top_eV": {"+3": 2.69, "+1": 4.27, "0": 5.45, "-1": null, "-2": 8.44, "-3": 10.7}, "formation_energy_with_fermi_level_in_mid_gap_eV": 4.87, "growth_for_these_energies": {"favours_the_defect": "most", "chemical_potentials_from_elements_at_0_K_eV": {"In": -2.98}, "in_equilibrium_with": ["O₂ gas at 1000 K and 1 bar", "solid In₂O₃ from the Materials Project"]}, "opposite_growth": {"chemical_potentials_from_elements_at_0_K_eV": {"In": -0.03}, "in_equilibrium_with": ["solid In₂O₃ from the Materials Project", "solid InO from Alexandria"], "adds_to_formation_energy_eV": 2.95}, "unpaired_electrons": {"-2": 1, "-3": 0}, "capture_of_a_carrier": {"charge_before": -2, "captures": "electron", "zero_phonon_line_eV": 1.3, "relaxation_energy_eV": 1.04, "mean_phonon_energy_meV": 45, "huang_rhys_factor": 23.1, "classical_barrier_to_nonradiative_capture_eV": 0.02, "emission_peak_if_radiative_eV": null, "emission_width_at_300_K_eV": null}}, "structure": {"cell": {"a": 6.288, "c": 12.27}, "sites": [["Y", "2a", 0, 0, 0], ["Y", "4b", "1/3", "2/3", 0.0356], ["In", "6c", 0.3334, 0, 0.2702], ["O", "2a", 0, 0, 0.3022], ["O", "4b", "1/3", "2/3", 0.2422], ["O", "6c", 0.3059, 0, 0.0991], ["O", "6c", 0.3622, 0, 0.4397]], "relaxed_in": "r²SCAN", "starting_structure": "a measured one from the Crystallography Open Database"}, "ground_state": {"method": "r²SCAN", "program": "our DFT code", "energy_above_hull_meV_per_atom": 4, "magnetic_order": "none"}, "notes_on_the_results": {"notes": ["Aligned by the mean electrostatic potential, HSE06's valence-band top lies 0.69 eV below r²SCAN's, and its conduction-band bottom 0.24 eV above r²SCAN's, whose gap is 2.64 eV with the supercell's settings. Unless it is said below, a deep level stays put while those edges move, so its depth changes by that edge's shift.", "With r²SCAN, VASP also relaxed the states that are stable or nearly so in a larger supercell, of 210 atoms whose images lie 13.8 Å apart, and corrected them likewise. That changed their energies by −0.09 eV at +3, +0.01 eV at +1, −0.04 eV at 0, −0.01 eV at −2, −0.01 eV at −2 with the hole trapped and +0.06 eV at −3. The results include those changes, while the structures, the relaxation that follows a capture and any other state's energy are the first cell's. Counting from the valence-band top, the first cell alone gave (+3/+1) unsettled at 0.74 eV; (+1/0) at 1.22 eV; (0/−2) unsettled at 1.48 eV; (−2/−3) at 2.20 eV. Not all of that is settled.", "The level (−1/−2) isn't given: a further hole may well be held like the one before it, but this method can't show how deeply. At the level (−2/−3) the hole is localised on a single O (one with 3 Y neighbours). Its energy is taken from the orbital that it empties, in the distorted cell with that orbital filled, since r²SCAN would spread it out, and moves with the valence-band top from r²SCAN to HSE06.", "At a charge of −3, its 5 nearest O (at first 2.09 to 2.13 Å away) move about 0.2 Å outwards. At a charge of 0, with one unpaired electron and 80% of the atoms' spin on two O, one O atom nearby moves 1.2 Å, and then has 1 O at 1.36 Å, while one other O atom moves 0.6 Å. At a charge of +1, with two unpaired electrons and 82% of the atoms' spin on three O, one O atom nearby moves 1.3 Å, and then has 1 O at 1.33 Å. At a charge of +3, with two unpaired electrons and 90% of the atoms' spin on four O, one O atom nearby moves 1.3 Å, and then has 1 O at 1.37 Å, while one other O atom moves 1.3 Å, and 4 atoms have between them formed 2 O–O bonds of 1.33 to 1.37 Å. At a charge of −2 the defect has the localised hole. 73% of its orbital is on one O. The O's 3 bonds to Y, of 2.12 to 2.17 Å, lengthen by between 0.13 and 0.17 Å.", "These energies put the crystal 4 meV per atom above its competing phases of other formulas, which is within the functional's error, so it is taken as level with them, which narrows the chemical potentials' range or fixes them.", "At a charge of −2 the defect can capture an electron from the conduction-band bottom, which frees 1.30 eV. The atoms then move, by 2.2 amu^½ Å in mass-weighted distance, and give 1.04 eV to phonons, so the emission peaks at 0.26 eV. Of that relaxation, 0.33 eV is the correction for the cell's size, mostly for the ions' polarisation beyond it. The motion and its forces are only those within the cell. By the forces that set off that motion, the phonons' mean energy is 45 meV, and so the Huang–Rhys factor is 23. That makes the band 0.51 eV wide at half its height in the cold, and 0.61 eV at 300 K. The two states' parabolas cross 0.02 eV up, which is the classical barrier to capture without light. Any error in HSE06's gap passes into these energies. Stiff modes rule the phonons' mean energy, so the Huang–Rhys factor is a lower bound. By these energies so much of what the capture frees goes to phonons that it would hardly give light, so its peak and width are only for information. In our tests in GaN, this method's emission peaks were 0.15 to 0.9 eV too low.", "At a charge of −1 or above, the vacancy's holes can bond the anions around it in many ways. So further starting structures brought those anions together, or moved one towards the empty site. The most promising new structures, if any, were also relaxed in r²SCAN, and count where it finds them clearly lower. A still lower one isn't ruled out. The spin isn't settled, since in the first supercell, with no unpaired electrons the charge of +3 lies only about 0.04 eV higher than with two.", "These further numbers aren't settled. States at a charge of +2 and −1 aren't counted, since this method can't put a further, loosely held hole on the same footing as the trapped first one. If they are counted, then by r²SCAN's own states, at +3, +2, +1, 0, −1, −2 and −3, without the trapped one, the metastable (+3/+2) lies 0.83 eV above the valence-band top, (0/−1) lies 1.47 eV above the valence-band top and (−1/−2) lies 1.74 eV above the valence-band top.", "By this method a hole also traps itself in the perfect crystal, by 0.37 eV, so no more than the rest of its depth binds it to the defect. Whether a charge more positive than −1 is stable isn't known, since that turns on an energy that this method can't give.", "These numbers aren't settled, and are only for information. The charges that came out stable are +3, +1, 0, −2 and −3. With the Fermi level at the valence-band top, the formation energy came out at 8.19 eV or less at a charge of −1. A bound isn't a run's energy, but that of the next charge with a weakly bound carrier added. Counted from the valence-band top, the runs put the level (+3/+1) at 0.79 eV, the level (+1/0) at 1.18 eV and the level (0/−2) at 1.49 eV.", "The size correction reaches 1.9 eV in the first supercell, so the energy at a charge of −3 is less sure. Each charge's spin was chosen at a k-point that splits degenerate levels, and in PBEsol unless another came close there, so a higher one may be the true one. Only the nearest neighbours are listed, so longer bonds may be left out. HSE06 often makes so wide a gap too narrow, by a few tenths of an eV or, in the widest, by over 2 eV, so levels may lie further from one edge or both than is given, and one just inside the true gap may be missed. The edges' error also passes into the formation energies of charged states, and of those with a shallow or localised carrier.", "The remaining notes are on the crystal's structure and ground state.", "Learned potentials relaxed some other structures of this formula and put them higher, and DFT didn't calculate them, so one may still be lower."]}, "run_times": {"this_property": ["Our DFT code, r²SCAN single point (30 atoms, 32 k-points): 22 s on 4 vCPUs (Intel Xeon 6975P-C).", "Our DFT code, HSE06 single point with band energies (30 atoms, 32 k-points, bands at 3 k-points): 97 s on 16 vCPUs (AMD EPYC).", "Our DFT code, r²SCAN single point with band energies (30 atoms, 75 k-points, bands at 4 k-points): 42 s on 4 vCPUs (Intel Xeon Platinum 8488C).", "Our DFT code, r²SCAN DFPT Γ-point phonons, permittivity and Born charges with their ground state (30 atoms, 75 k-points, further k-points of its own for the field's response): 14 min on 4 vCPUs (Intel Xeon Platinum 8375C).", "pydefect, finite-size charge corrections, 79 runs: 1 to 5 s each on 4 vCPUs, summing to 3.4 min.", "Its runs, timed or not, include those on the perfect crystal, and any on an element, but not those behind its hull of competing phases."]}}